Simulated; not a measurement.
{"formula": "GaAs", "space_group": "F-43m", "property": "large polarons", "method": {"name": "r²SCAN, by Fröhlich's model and Feynman's solution of it, from the band masses, the Born charges and the vibrations at Γ", "program": "dft", "known_error": "In our tests on six simple semiconductors and halides, the electrons' coupling lay within 20% of the value that follows from measurements in five (listed by Devreese, arXiv:cond-mat/0004497) and was half of it in CuCl (whose measured phonon we took from memory), and holes, edges of d or f bands and compounds of Pb, Bi or Po weren't tested."}, "notes": ["Spin–orbit coupling is left out. Where the edge is made of the p, d or f levels of As, it can change a mass severalfold, and the other values change with the mass.", "Masses are in electron masses, at the polar phonons' energy from each band edge, and α is the Fröhlich coupling. The model leaves out short-range forces, which can trap a carrier whatever its α."], "caution": "Some of these results are doubtful; see the notes after them.", "values": {"electron_frohlich_coupling": 0.056, "electron_polaron_binding_meV": 2.0, "electron_polaron_mass_m_e": 0.053, "hole_frohlich_coupling": 0.147, "hole_polaron_binding_meV": 5.2, "hole_polaron_mass_m_e": 0.4, "mean_longitudinal_polar_phonon_meV": 36}, "structure": {"cell": {"a": 5.666}, "sites": [["Ga", "4a", 0, 0, 0], ["As", "4c", 0.25, 0.25, 0.25]], "relaxed_in": "r²SCAN", "starting_structure": "a measured one from the Crystallography Open Database"}, "ground_state": {"method": "r²SCAN", "program": "dft", "energy_above_hull_meV_per_atom": 0, "magnetic_order": "none"}, "notes_on_the_results": {"notes": ["ε∞ is 11.63 and ε₀ is 13.6, and 1/ε∞ − 1/ε₀, as a mean over directions, is 0.0124. The longitudinal polar modes that screen most lie at about 36 meV.", "Electrons, at Γ: the conductivity mass is 0.053, and α uses ⟨√m⟩² = 0.053. Summed over the polar modes, α is 0.06, and with a mean phonon of 36 meV the length √(ħ/2mω) is 45.2 Å. The polaron is bound by 2.0 meV, and its mass is 0.053.", "Holes, at Γ: the conductivity mass is 0.39, and α uses ⟨√m⟩² = 0.37, over 3 bands. Summed over the polar modes, α is 0.15, and with a mean phonon of 36 meV the length √(ħ/2mω) is 17.1 Å. The polaron is bound by 5.2 meV, and its mass is 0.40. With the band's anisotropy, the coupling is taken to add to the polaron's mass as α = 0.16 would in a round band. By direction and band, the masses run from about 0.044 to 1.8 or more, so one mass stands for them only roughly.", "With so narrow a calculated gap, ε∞ and a light band's mass can be far off, and the polarons' values with them.", "The remaining notes are on the crystal's structure and ground state.", "At its size, the gap in r²SCAN is typically 20 to 40% too narrow, by our tests, and can be under half the real one."]}, "run_times": {"this_property": ["r²SCAN DFPT Γ-point phonons, permittivity and Born charges with their ground state (2 atoms, 8×8×8 k-mesh, 10×10×10 k-mesh for the field's response in a reduced basis): 42 s on 4 vCPUs (Intel Xeon).", "r²SCAN single point with band energies (2 atoms, 8×8×8 k-mesh, bands at 49 k-points): 2 s on 4 vCPUs (AMD EPYC).", "Together these used 2.9 vCPU-minutes."]}}